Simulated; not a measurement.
{"material": "amorphous SiO₂/largely crystalline HfO₂ with an oxide layer of 75% Lu and 25% Ga", "family": "dipole layers between amorphous silica and largely crystalline hafnia", "design": {"dopant": "Ga", "codopant": "Lu", "share": 75}, "added_cations_1e14_per_cm2": {"Ga": 1.81, "Lu": 5.44}, "method": "Learned potentials made this structure. NEP89 quenched the two films, and PET-MAD relaxed them, and then, with every mass set to 25 u, melted the middle of the stack at 5000 K, held it at 3200 K for 4.5 ps, cooled it to 1400 K in 9 ps and then to 100 K, and relaxed it. r²SCAN at 500 eV (PAW, Γ point, dipole correction) then relaxed it for up to 12 steps, towards 0.12 eV/Å. Atoms tagged 0 stayed where the potentials put them, and those tagged 2 moved as one body. The undoped stacks' and crystalline oxides' values were calculated beforehand in the DFT code, with the same PAW files. A threshold shift is the vacuum step of a blank, which is the same stack with a layer of HfO₂, less this stack's.", "check_against_measurements": "This method missed its check: for six elements, differences between mean shifts were 0.32 V off, where 0.25 was allowed and predicting no change gives 0.44. That supports a large change's direction, and not its size. The other quantities are unchecked. No measured shift was compared for Ga. No measured shift was compared for Lu.", "limits": "There is no silicon channel, gate metal or fixed charge, and the layer was put at the interface by hand. The potentials have no explicit long-range electrostatics. PET-MAD's energies favour large dipoles more than r²SCAN's do, so it probably exaggerates differences between layers. The slab's free faces can set its gap. The melt's height is fixed by an assumed volume for each oxide, which the added thickness mostly repeats.", "note": "This is one small glass. Its step scatters from glass to glass by 0.6 to 1.2 V, depending on the layer, so only the mean of many is a prediction. A state's shares are as the DFT code divides it among the atoms, and another division would give other shares.", "zero_of_the_shifts": "The blank only adds HfO₂ to HfO₂, which should shift nothing, yet its vacuum step lies 0.26 ± 0.05 V from that of the stack with no layer, for an unknown cause. So the zero of these shifts is unsure by about that much, and those from the blank were mostly more negative than the measured ones. This layer's mean shift is negative from the blank and positive from the stack with no layer, so the calculation doesn't show which way it moves a threshold.", "threshold_shift_of_all_cells_V": {"mean": -0.138, "standard_error": 0.07, "cells": 128, "mean_from_the_stack_with_no_layer": 0.127}, "r2SCAN": {"vacuum_step_hafnia_less_silica_eV": -1.526, "slab_gap_eV": 3.909, "highest_filled_state_shares": {"Si": 0.0, "O": 0.93, "Hf": 0.05, "Ga": 0.0, "Lu": 0.02}, "lowest_empty_state_shares": {"Si": 0.0, "O": 0.43, "Hf": 0.56, "Ga": 0.0, "Lu": 0.01}, "threshold_shift_V": 0.133, "largest_force_left_eV_per_angstrom": 0.212, "dopants": {"Ga": {"effective_coordination_number": 3.86, "oxygen_bond_angstrom": 1.864, "share_of_its_oxygens_on_Si": 0.14, "share_of_its_oxygens_on_Hf": 1.0}, "Lu": {"effective_coordination_number": 4.83, "oxygen_bond_angstrom": 2.187, "share_of_its_oxygens_on_Si": 0.33, "share_of_its_oxygens_on_Hf": 0.67}}, "Si_O_Si_bridges": 42, "oxygens_on_one_Si": 12, "O_O_bonds": 0}, "structure_from_the_learned_potentials": {"cell_angstrom": [10.5, 10.5, 29.0], "elements": "Si O O O O O O O O O Si Si O Si O O O O O Si O O Si Si Si O O Si O O O O O Si Si Si Si O O O Si O Si O O Si O Si O O O O O O O Si Si O O Si O Si Si O O Si O O O O O Si Hf Hf O Hf Hf O O O Hf O Hf O O O O O O O O O O O Hf Hf O O O O O O O O O O O Hf O O O Hf O Hf Hf O Hf O O Hf O Hf Hf O O Hf O O Hf O O Hf Hf O Hf O O O Hf O Hf O O Hf O Ga O Lu O Lu O O Lu O Lu O O O Lu O O Lu O Ga", "tags": "01001000000011111010000110011010001111010101011010101011001001100001111011121212221222222221112211222112122112121211121212221112211121211112122111111111111111111111", "positions_angstrom": [[1.001, 0.464, 6.261], [0.685, 8.793, 9.76], [0.733, 9.462, 5.634], [10.414, 1.648, 5.919], [0.264, 5.575, 15.492], [9.079, 9.995, 8.598], [3.467, 5.588, 7.473], [7.79, 6.24, 5.273], [2.524, 7.428, 5.648], [0.857, 7.606, 7.586], [3.625, 1.691, 6.724], [9.263, 5.832, 5.855], [4.839, 1.757, 10.19], [5.596, 10.136, 17.123], [4.376, 5.563, 11.357], [7.033, 3.886, 11.976], [6.83, 6.481, 11.728], [1.061, 4.887, 7.822], [0.338, 0.624, 10.394], [0.24, 6.236, 8.215], [2.949, 3.075, 7.211], [9.174, 3.035, 7.952], [0.988, 7.881, 5.983], [7.808, 5.205, 11.4], [2.799, 5.28, 11.117], [4.939, 6.402, 5.324], [7.831, 2.153, 5.895], [1.252, 0.371, 11.745], [10.434, 6.374, 9.785], [4.55, 7.909, 7.405], [2.326, 9.614, 11.662], [6.599, 3.22, 7.952], [0.977, 0.293, 7.866], [2.572, 4.368, 8.085], [7.772, 2.486, 11.68], [0.124, 10.158, 9.087], [0.632, 7.5, 10.731], [7.652, 9.302, 10.532], [10.41, 6.859, 5.263], [4.621, 8.076, 11.989], [3.802, 6.824, 6.44], [7.954, 2.251, 10.092], [9.294, 2.764, 6.329], [7.953, 4.801, 9.784], [5.089, 1.95, 6.057], [5.342, 6.838, 11.205], [2.712, 4.385, 9.725], [7.906, 3.385, 8.929], [2.11, 1.678, 12.102], [3.947, 0.714, 7.958], [4.552, 0.171, 12.41], [9.305, 6.053, 7.48], [6.648, 1.388, 12.156], [6.349, 5.993, 7.435], [2.059, 6.756, 11.05], [5.063, 1.599, 11.762], [7.565, 9.588, 8.928], [6.233, 4.165, 5.498], [10.303, 7.917, 12.076], [6.339, 5.727, 5.828], [6.504, 0.295, 8.703], [4.963, 0.48, 9.154], [3.934, 9.453, 11.51], [2.498, 0.951, 5.813], [7.126, 8.416, 7.909], [6.422, 2.822, 6.365], [9.533, 4.225, 5.603], [9.12, 5.393, 12.272], [5.524, 7.175, 9.662], [4.593, 2.695, 12.82], [4.389, 9.712, 9.981], [5.906, 7.376, 8.14], [1.923, 10.38, 19.553], [7.75, 2.761, 17.465], [7.022, 1.644, 19.198], [8.807, 6.925, 23.308], [3.882, 4.948, 18.063], [1.803, 8.179, 21.724], [3.703, 9.476, 20.168], [1.806, 0.205, 21.919], [3.556, 9.592, 22.208], [5.306, 8.18, 21.726], [2.639, 2.886, 13.511], [0.059, 5.775, 23.732], [3.556, 2.968, 23.679], [8.806, 5.453, 21.922], [0.056, 8.215, 23.681], [5.304, 2.929, 21.723], [7.052, 2.967, 23.678], [7.055, 8.218, 23.684], [3.557, 0.528, 23.732], [1.436, 8.225, 16.169], [3.358, 1.62, 19.717], [8.816, 4.604, 17.804], [3.556, 4.34, 22.208], [0.056, 9.59, 22.21], [9.126, 2.887, 15.712], [2.253, 4.536, 12.448], [0.057, 2.967, 23.677], [7.055, 0.528, 23.737], [1.806, 2.93, 21.723], [6.987, 9.503, 20.111], [10.455, 9.83, 20.117], [3.557, 5.778, 23.735], [3.939, 6.763, 19.101], [8.805, 8.18, 21.726], [5.308, 0.204, 21.918], [3.041, 7.702, 17.328], [5.422, 3.689, 18.065], [5.305, 5.454, 21.919], [3.881, 6.134, 16.489], [7.056, 9.59, 22.212], [9.068, 1.354, 17.84], [1.808, 6.925, 23.306], [8.632, 10.403, 19.112], [10.184, 0.132, 15.5], [5.449, 8.186, 19.641], [8.805, 0.203, 21.923], [8.088, 0.15, 13.955], [5.307, 1.675, 23.306], [9.622, 9.164, 17.594], [8.806, 1.676, 23.308], [5.306, 6.925, 23.308], [7.054, 5.779, 23.732], [7.119, 9.885, 17.619], [5.291, 2.438, 19.638], [3.534, 4.248, 20.032], [0.057, 0.528, 23.733], [1.807, 1.677, 23.306], [0.409, 4.568, 20.075], [9.951, 6.873, 19.247], [1.281, 6.645, 19.842], [7.055, 4.341, 22.208], [7.042, 4.23, 20.147], [0.057, 4.341, 22.207], [4.74, 8.848, 17.706], [6.883, 6.873, 19.14], [3.665, 1.956, 15.14], [8.302, 5.592, 19.501], [1.809, 5.455, 21.916], [1.801, 3.062, 19.65], [3.552, 8.219, 23.678], [8.805, 2.929, 21.724], [9.747, 1.634, 14.288], [0.763, 1.54, 19.271], [0.691, 9.855, 16.735], [1.74, 8.385, 18.82], [0.323, 3.814, 16.483], [1.006, 2.71, 14.68], [10.009, 6.479, 13.753], [9.002, 7.688, 15.154], [1.72, 5.93, 18.012], [8.259, 9.573, 15.789], [5.723, 9.979, 15.521], [10.249, 7.076, 16.981], [9.105, 2.261, 12.486], [2.45, 3.304, 17.552], [2.181, 0.19, 17.43], [8.834, 9.648, 12.215], [0.161, 0.111, 12.889], [6.684, 2.225, 15.952], [5.728, 1.303, 14.47], [4.843, 0.984, 17.651], [3.264, 1.661, 16.91]]}, "structure_after_r2SCAN": {"cell_angstrom": [10.5, 10.5, 29.0], "elements": "Si O O O O O O O O O Si Si O Si O O O O O Si O O Si Si Si O O Si O O O O O Si Si Si Si O O O Si O Si O O Si O Si O O O O O O O Si Si O O Si O Si Si O O Si O O O O O Si Hf Hf O Hf Hf O O O Hf O Hf O O O O O O O O O O O Hf Hf O O O O O O O O O O O Hf O O O Hf O Hf Hf O Hf O O Hf O Hf Hf O O Hf O O Hf O O Hf Hf O Hf O O O Hf O Hf O O Hf O Ga O Lu O Lu O O Lu O Lu O O O Lu O O Lu O Ga", "tags": "01001000000011111010000110011010001111010101011010101011001001100001111011121212221222222221112211222112122112121211121212221112211121211112122111111111111111111111", "positions_angstrom": [[1.001, 0.464, 6.261], [0.622, 8.775, 9.818], [0.733, 9.462, 5.634], [10.414, 1.648, 5.919], [-0.161, 4.908, 15.429], [9.079, 9.995, 8.598], [3.467, 5.588, 7.473], [7.79, 6.24, 5.273], [2.524, 7.428, 5.648], [0.857, 7.606, 7.586], [3.625, 1.691, 6.724], [9.263, 5.832, 5.855], [4.82, 1.732, 10.189], [5.461, 9.07, 16.871], [4.396, 5.47, 11.399], [7.016, 3.846, 11.964], [6.838, 6.463, 11.727], [1.061, 4.887, 7.822], [0.518, 0.708, 10.256], [0.24, 6.236, 8.215], [2.949, 3.075, 7.211], [9.174, 3.035, 7.952], [0.988, 7.881, 5.983], [7.785, 5.153, 11.371], [2.821, 5.147, 11.141], [4.939, 6.402, 5.324], [7.831, 2.153, 5.895], [1.171, 0.22, 11.657], [10.451, 6.342, 9.777], [4.55, 7.909, 7.405], [2.31, 9.504, 11.638], [6.599, 3.22, 7.952], [0.977, 0.293, 7.866], [2.572, 4.368, 8.085], [7.781, 2.438, 11.719], [0.126, 10.156, 9.083], [0.708, 7.417, 10.723], [7.648, 9.194, 10.513], [10.41, 6.859, 5.263], [4.619, 8.023, 11.959], [3.802, 6.824, 6.44], [7.998, 2.269, 10.121], [9.294, 2.764, 6.329], [7.898, 4.809, 9.752], [5.089, 1.95, 6.057], [5.33, 6.762, 11.192], [2.743, 4.31, 9.719], [7.906, 3.385, 8.929], [1.977, 1.477, 12.245], [3.947, 0.714, 7.958], [4.549, 0.106, 12.326], [9.305, 6.053, 7.48], [6.624, 1.354, 12.154], [6.349, 5.993, 7.435], [2.132, 6.651, 10.993], [5.053, 1.592, 11.758], [7.565, 9.588, 8.928], [6.233, 4.165, 5.498], [10.439, 7.675, 12.11], [6.339, 5.727, 5.828], [6.504, 0.295, 8.703], [4.958, 0.467, 9.15], [3.916, 9.383, 11.447], [2.498, 0.951, 5.813], [7.126, 8.416, 7.909], [6.422, 2.822, 6.365], [9.533, 4.225, 5.603], [9.143, 5.312, 12.162], [5.497, 7.108, 9.649], [4.501, 2.608, 12.838], [4.381, 9.667, 9.927], [5.906, 7.376, 8.14], [1.67, 9.24, 19.227], [7.577, 1.946, 17.354], [6.909, 0.528, 19.168], [8.6, 5.775, 23.047], [3.727, 3.833, 17.878], [1.597, 7.03, 21.463], [3.473, 8.344, 19.883], [1.6, -0.945, 21.658], [3.349, 8.442, 21.947], [5.099, 7.03, 21.465], [2.596, 2.662, 13.586], [-0.148, 4.626, 23.471], [3.349, 1.819, 23.418], [8.6, 4.303, 21.661], [-0.15, 7.065, 23.42], [5.098, 1.779, 21.462], [6.845, 1.818, 23.417], [6.849, 7.068, 23.422], [3.351, -0.621, 23.471], [1.32, 7.264, 15.788], [3.112, 0.474, 19.52], [8.645, 3.751, 17.715], [3.35, 3.19, 21.947], [-0.15, 8.44, 21.949], [9.06, 2.089, 15.809], [2.227, 4.382, 12.458], [-0.15, 1.817, 23.416], [6.848, -0.622, 23.476], [1.6, 1.78, 21.462], [6.796, 8.401, 19.878], [10.256, 8.74, 19.895], [3.35, 4.628, 23.474], [3.702, 5.71, 18.817], [8.599, 7.03, 21.465], [5.101, -0.946, 21.657], [2.856, 6.576, 16.997], [5.25, 2.58, 18.007], [5.098, 4.304, 21.658], [3.642, 4.943, 16.221], [6.849, 8.44, 21.951], [8.539, 0.205, 17.391], [1.601, 5.775, 23.045], [8.382, 9.435, 18.936], [10.29, -0.47, 15.2], [5.214, 7.147, 19.354], [8.598, -0.946, 21.662], [7.97, -0.186, 13.9], [5.1, 0.525, 23.045], [9.649, 8.421, 17.33], [8.599, 0.526, 23.047], [5.099, 5.775, 23.047], [6.848, 4.629, 23.471], [6.93, 8.667, 17.44], [5.091, 1.186, 19.417], [3.24, 3.205, 19.809], [-0.15, -0.622, 23.472], [1.601, 0.527, 23.045], [0.252, 3.451, 19.787], [9.832, 5.868, 19.115], [1.18, 5.494, 19.599], [6.848, 3.191, 21.946], [6.959, 3.169, 19.894], [-0.15, 3.191, 21.946], [4.53, 7.772, 17.317], [6.624, 5.811, 18.936], [3.582, 1.247, 14.976], [8.121, 4.659, 19.399], [1.602, 4.305, 21.655], [1.59, 1.887, 19.396], [3.346, 7.069, 23.417], [8.599, 1.78, 21.463], [9.73, 1.182, 14.185], [0.486, 0.421, 18.885], [0.675, 8.965, 16.268], [1.515, 7.26, 18.463], [0.196, 3.222, 16.498], [0.93, 2.321, 14.668], [10.241, 6.1, 13.692], [9.006, 7.351, 14.805], [1.493, 4.851, 17.715], [8.235, 9.135, 15.703], [5.72, 9.262, 15.295], [10.033, 6.366, 16.934], [9.058, 2.232, 12.624], [2.33, 2.254, 17.399], [2.143, -0.848, 17.144], [8.7, 9.012, 12.304], [-0.097, -0.17, 12.567], [6.481, 1.753, 15.818], [5.748, 0.656, 14.319], [4.747, -0.074, 17.484], [3.161, 0.668, 16.649]]}, "run_times": ["melt and quench of 2 cells with the learned potential PET-MAD, 64 runs (164 atoms): 2,304 to 6,166 s each on 4 vCPUs (AMD EPYC, Intel Xeon).", "r²SCAN relaxation, 128 runs (164 atoms): 111 to 1,505 s each on 16 vCPUs (AMD EPYC, Intel Xeon).", "HSE06 single point, 4 runs (164 atoms): 470 to 1,416 s each on 16 vCPUs (AMD EPYC, Intel Xeon)."]}